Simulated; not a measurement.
{"formula": "AlVO4", "space_group": "C2/m", "property": "elastic stiffness", "method": {"name": "r²SCAN, from the stresses under strains of about 1% with the atoms relaxed, at 0 K", "program": "dft", "known_error": "In our tests of r²SCAN on semiconductors and insulators without moments, the bulk modulus was typically 6% from the measured one (167 crystals), and the shear modulus 4%, mostly too high (57)."}, "notes": ["The constants are the independent ones, in Voigt's notation, with x along a and y in the plane of a and b.", "The first three moduli are a polycrystal's, as Hill's means of Reuss's and Voigt's bounds, and they give the sound speeds and the Debye temperature. The hydrostatic bulk modulus is a single crystal's, in the limit of zero pressure. The minimum conductivity is Cahill's estimate of what vibrations alone would carry in the same solid fully disordered, at high temperature, and isn't the crystal's.", "An elastically stable crystal can still have unstable vibrations.", "The remaining notes are on the crystal's structure and ground state.", "In our tests on thirteen oxides of pentavalent V, the gap in r²SCAN was from 13% narrower than the measured one to 30% wider, and more often wider."], "caution": "The crystal's structure or ground state is in some doubt; see the notes after the results.", "structure": {"cell": {"a": 11.665, "b": 3.601, "c": 6.372, "beta": 107.87}, "sites": [["Al", "4i", 0.2053, 0, 0.3179], ["V", "4i", 0.1012, 0, 0.7386], ["O", "4i", 0.0515, 0, 0.3465], ["O", "4i", 0.1405, 0, 0.0088], ["O", "4i", 0.2616, 0, 0.6476], ["O", "4i", 0.3667, 0, 0.3027]], "relaxed_in": "r²SCAN", "starting_structure": "a calculated one from the Alexandria database"}, "values": {"bulk_modulus_GPa": 175, "shear_modulus_GPa": 87.4, "young_modulus_GPa": 225, "poisson_ratio": 0.29, "elastically_stable": true, "elastic_constants_GPa": {"C11": 318, "C12": 146, "C13": 103, "C22": 398, "C23": 100, "C33": 226, "C44": 79.4, "C55": 81.7, "C66": 86.6, "C15": 2.3, "C25": -11.9, "C35": 11.7, "C46": -7.2}, "density_g_per_cm3": 3.7, "hydrostatic_bulk_modulus_GPa": 169, "bulk_modulus_bounds_GPa": [169, 182], "shear_modulus_bounds_GPa": [85.6, 89.1], "universal_anisotropy_index": 0.29, "bulk_over_shear_modulus": 2.01, "young_moduli_along_x_y_z_GPa": [243, 314, 182], "linear_compressibilities_along_x_y_z_per_TPa": [1.6, 1.11, 3.22], "longitudinal_sound_speed_km_per_s": 8.88, "transverse_sound_speed_km_per_s": 4.86, "mean_sound_speed_km_per_s": 5.42, "debye_temperature_K": 734, "minimum_lattice_thermal_conductivity_W_per_m_K": 2.1}, "ground_state": {"method": "r²SCAN", "program": "dft", "energy_above_hull_meV_per_atom": 11, "magnetic_order": "none"}, "notes_on_the_results": {"notes": ["The remaining notes are on the crystal's structure and ground state.", "The crystal lies 11 meV per atom above another structure of this formula, one from the Materials Project in space group P-1."]}, "run_times": {"this_property": ["r²SCAN relaxation in a fixed cell for the elastic constants, 9 runs (12 atoms, 144 k-points): from 5 s (1 step) to 12 s (5 steps) on 16 vCPUs (AMD EPYC), summing to 84 s."]}}